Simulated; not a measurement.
{"formula": "Sr6Bi2AsP", "space_group": "P2_1/c", "property": "band gap", "method": {"name": "HSE06, without phonons or spin–orbit coupling, but for the values that name the coupling", "program": "dft", "known_error": "In our tests on 56 compounds of Tl, Pb or Bi, HSE06 without spin–orbit coupling missed the measured gap by 0.5 eV on average, and was usually too wide."}, "notes": ["The change that spin–orbit coupling makes to the gap is from HSE06 made self-consistent with it.", "In our tests on 16 gaps under 4 eV, HSE06 with the coupling was 0.2 eV narrower than measured on average, and it can be 1 eV narrower in an ionic crystal."], "values": {"band_gap_eV": 1.13, "gap_type": "direct", "valence_top_at": "Γ", "conduction_bottom_at": "Γ", "least_direct_gap_eV": 1.13, "band_gap_with_spin_orbit_eV": 0.84, "least_direct_gap_with_spin_orbit_eV": 0.84}, "structure": {"cell": {"a": 7.91, "b": 8.39, "c": 13.8, "beta": 124.96}, "sites": [["Sr", "4e", 0.136, 0.1923, 0.4429], ["Sr", "4e", 0.2541, 0.6968, 0.4422], ["Sr", "4e", 0.3669, 0.0479, 0.2524], ["Bi", "4e", 0.2286, 0.0711, 0.7499], ["As", "2a", 0, 0, 0], ["P", "2d", 0.5, 0, 0.5]], "relaxed_in": "r²SCAN+rVV10", "starting_structure": "a calculated one from the Alexandria database"}, "ground_state": {"method": "r²SCAN+rVV10", "program": "dft", "energy_above_hull_meV_per_atom": 4, "band_gap_eV": 1.02, "band_gap_with_spin_orbit_eV": 0.79, "magnetic_order": "none"}, "run_times": {"this_property": ["HSE06 single point with band energies (20 atoms, 18 k-points, bands at 6 k-points): 48 s on 32 vCPUs (AMD EPYC).", "HSE06 single point (20 atoms, 6 k-points): 20 s on 16 vCPUs (AMD EPYC).", "HSE06+SOC single point (20 atoms, 6 k-points): 71 s on 32 vCPUs (AMD EPYC).", "Together these used 69 vCPU-minutes."]}}